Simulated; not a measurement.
{"formula": "NiSi2P3", "space_group": "Imm2", "property": "surface energy and work function", "of": {"face": "(0 3 1)", "terminations": ["P, with 2 P at 0.09 Å beneath it as cut", "NiSi2, with 2 P at 0.76 Å beneath it as cut"]}, "method": {"name": "r²SCAN on a slab", "program": "dft", "known_error": "In our r²SCAN tests, work functions were 0.2 eV too low on average and up to 0.7 (37 faces of 16 crystals), and five elements' mean surface energies within 21% of measurement; compounds' are untested."}, "notes": ["The slab has no spin, so any moment that Ni would take up at the face is left out.", "The surface stress is rough: in our test on one face of a metal, it went from 0.8 to 1.9 N/m with the mesh and the thickness.", "The cut breaks 5.9 Si–P (2.25 to 2.28 Å) and 2.9 Ni–P (2.20 Å) bonds per nm², for the two new faces together.", "The slab's two sides differ, so its energy and stress are their means, and any pair of numbers is in the order of the terminations.", "The slab is bare and stoichiometric. A learned potential (PET-OMat) chose its cut and starting positions, from which r²SCAN relaxed it, with its middle held. A reconstruction may have been missed, and no other thickness was tried."], "caution": "Some of these results are doubtful; see the notes after them.", "values": {"mean_surface_energy_J_per_m2": 0.96, "work_function_eV": [5.43, 5.34], "mean_tensile_surface_stress_averaged_over_directions_N_per_m": 0.5, "outer_atoms_move_out_from_slab_middle_A": [{"P": 0.06}, {"Ni": -0.82, "Si": {"least": -1.34, "greatest": 0.28}}]}, "structure": {"cell": {"a": 3.511, "b": 11.086, "c": 5.284}, "sites": [["Ni", "2a", 0, 0, 0], ["Si", "4d", 0, 0.3352, 0.0098], ["P", "2b", 0, 0.5, 0.2585], ["P", "4d", 0, 0.162, 0.2408]], "relaxed_in": "r²SCAN", "starting_structure": "a calculated one from the Materials Project", "slab": {"atoms": 60, "thickness_A": 15.1, "surface_cell": {"a": 7.02, "b": 9.83, "gamma": 79.7}}}, "ground_state": {"method": "r²SCAN", "program": "dft", "energy_above_hull_meV_per_atom": 5, "magnetic_order": "none"}, "notes_on_the_results": {"notes": ["Relaxing forms new Ni–Si bonds of 2.37 Å, and doubles the face's cell.", "It moves Si atoms by up to 1.5 Å, so the values are of a face that has rearranged, and may no longer end as it was cut."]}, "run_times": {"this_property": ["The learned potential PET-OMat, first guess at the structure, which DFT may not use (6 atoms): 8 s on 4 vCPUs (AMD EPYC).", "The learned potential PET-OMat, screening and relaxations of candidate slabs, 3 runs (at most 112 atoms): from 44 s (1 face) to 4.4 min (14 faces) on 16 vCPUs (AMD EPYC), summing to 7.9 min.", "r²SCAN relaxation in a fixed cell (18 atoms, 77 k-points, cell with vacuum, 6 steps): 58 s on 4 vCPUs (Intel Xeon 6975P-C).", "r²SCAN relaxation in a fixed cell, 2 runs (cell with vacuum): 2.0 min (60 atoms, 24 k-points, 7 steps) and 2.6 min (36 atoms, 36 k-points, 10 steps) on 16 vCPUs.", "r²SCAN single point, 3 runs: from 63 s (18 atoms, 176 k-points, cell with vacuum) to 2.0 min (12 atoms, 1,056 k-points) on 4 vCPUs, summing to 4.3 min.", "r²SCAN single point, 3 runs: from 43 s (12 atoms, 1,008 k-points) to 83 s (36 atoms, 72 k-points, cell with vacuum) on 16 vCPUs, summing to 3.3 min.", "Together these used 4.6 vCPU-hours.", "These runs were for 3 cuts of its faces together."]}}